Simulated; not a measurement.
{"formula": "RbTmBeS3", "space_group": "Cmcm", "property": "effective masses", "method": {"name": "r²SCAN without spin–orbit coupling or phonons, as the bare bands' conductivity masses, averaged over each edge's carriers at 300 K", "program": "Our DFT code and BoltzTraP2 26.3.1", "known_error": "We have no test with 4f electrons in the core, and in our tests against HSE06 with spin–orbit coupling, r²SCAN's mean masses were 8% off for the electrons of 12 semiconductors and 13% off for the holes of nine, which were mostly too light."}, "notes": ["A carrier's mass is the harmonic mean over directions.", "The distance to the next band is the least at one k-point, among the states within 0.1 eV of the edge.", "Real 4f levels, which are left out, can lie within the gap, and then take the place of a band edge.", "Coordinates of k are in the reciprocal axes of the conventional cell.", "The remaining notes are on the crystal's structure and ground state.", "Tm is calculated as trivalent, with its 4f electrons held in the core, so their moment and levels are left out. Its PAW file is pslibrary's, regenerated with an added f projector that was set by agreement with VASP.", "Tm's empty 4f level may really lie below the conduction band, and narrow the gap.", "The gap in r²SCAN is usually too narrow, unless a real 4f level lies inside it."], "values": {"electron_mass_mₑ": 0.62, "electron_masses_by_direction_mₑ": {"along a": 0.32, "along b": 1.2, "along c": 1.2}, "electron_density_of_states_mass_mₑ": 0.74, "effective_density_of_conduction_states_at_300_K_per_cm3": 1.6e+19, "conduction_bottom_at": "zone-boundary point k = (0, 1, 0)", "distance_to_the_next_conduction_band_eV": 0.4, "hole_mass_mₑ": 0.88, "hole_masses_by_direction_mₑ": {"along a": 0.33, "along c": 4.3, "along b": 7.8}, "hole_density_of_states_mass_mₑ": 1.8, "effective_density_of_valence_states_at_300_K_per_cm3": 5.9e+19, "valence_top_at": "Γ", "distance_to_the_next_valence_band_eV": 0.0}, "structure": {"cell": {"a": 3.838, "b": 14.665, "c": 10.256}, "sites": [["Rb", "4c", 0, 0.2614, 0.25], ["Tm", "4a", 0, 0, 0], ["Be", "4c", 0, 0.5409, 0.25], ["S", "4c", 0, 0.9512, 0.25], ["S", "8f", 0, 0.3849, 0.5769]], "relaxed_in": "r²SCAN", "starting_structure": "a calculated one from the Open Quantum Materials Database"}, "ground_state": {"method": "r²SCAN", "program": "our DFT code", "energy_above_hull_meV_per_atom": 22, "magnetic_order_without_4f_moments": "none"}, "run_times": {"this_property": ["Our DFT code, r²SCAN single point with band energies (12 atoms, 48 k-points, bands at 48 k-points): 27 s on 4 vCPUs (Intel Xeon).", "Our DFT code, r²SCAN single point with band energies, 5 runs (12 atoms, 48 k-points): from 9 s (bands at 245 k-points) to 22 s (bands at 320 k-points) on 16 vCPUs (Intel Xeon), summing to 65 s.", "BoltzTraP2, band interpolation and Boltzmann transport (12 atoms, 6 bands, 709 irreducible k-points): 23 s on 4 vCPUs (AMD EPYC).", "Together these used 21 vCPU-minutes."]}}